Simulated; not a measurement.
{"formula": "Na2LiMnCl6", "space_group": "P1", "property": "refractive index and optical absorption", "method": {"name": "r²SCAN+U by independent particles, moved to HSE06's gap, without excitons, local fields, phonons or spin–orbit coupling", "program": "dft", "known_error": "We have no test on magnets, and in our tests on 54 other crystals with direct gaps over 1.2 eV, it missed the refractive index measured below the gap by 3% on average."}, "notes": ["The onsets share the error of HSE06's gap. In our tests on 44 magnetic insulators of 3d metals, HSE06 missed the measured gap, mostly an edge of absorption, by 0.7 eV on average, and was usually too wide.", "Coordinates of k are in the reciprocal axes of the conventional cell.", "The remaining notes are on the crystal's structure and ground state.", "In our tests on five chlorides and bromides, the gap in r²SCAN with a U was up to 1.5 eV too narrow.", "r²SCAN+U can choose the wrong magnetic order, or give one to a crystal that really has none."], "caution": "Some of these results are doubtful; see the notes after them.", "values": {"refractive_index_at_long_wavelengths": 1.83, "electronic_permittivity": 3.36, "refractive_index_at_589_nm": 1.84, "refractive_index_at_589_nm_by_polarisation": {"at 59° from c": 1.47, "at 38° from a": 1.96, "at 30° from b": 2.04}, "birefringence_at_long_wavelengths": 0.244, "birefringence_at_589_nm": 0.564, "abbe_number": null, "onset_of_direct_absorption_at_1_per_μm_eV": 1.95, "onset_above_band_gap_eV": 0.13, "onset_of_direct_absorption_at_10_per_μm_eV": 2.56, "direct_absorption_at_589_nm_per_μm": 3.8, "efficiency_of_an_ideal_solar_cell_0.5_μm_thick_by_direct_absorption_percent": 17.0}, "structure": {"cell": {"a": 6.539, "b": 6.736, "c": 6.807, "alpha": 63.45, "beta": 63.41, "gamma": 61.77}, "sites": [["Na", "1a", 0, 0, 0], ["Na", "1a", 0.4796, 0.4629, 0.5337], ["Li", "1a", 0.2398, 0.1918, 0.3528], ["Mn", "1a", 0.6894, 0.6775, 0.9172], ["Cl", "1a", 0.0267, 0.7903, 0.699], ["Cl", "1a", 0.342, 0.5676, 0.1487], ["Cl", "1a", 0.4245, 0.043, 0.6604], ["Cl", "1a", 0.5807, 0.8918, 0.1628], ["Cl", "1a", 0.8057, 0.4459, 0.6937], ["Cl", "1a", 0.9245, 0.3083, 0.1988]], "relaxed_in": "r²SCAN+U (U = 1.7 eV on Mn)", "starting_structure": "a calculated one from the Alexandria database"}, "ground_state": {"method": "r²SCAN+U", "program": "dft", "energy_above_hull_meV_per_atom": 32, "magnetic_order": "ferromagnetic", "kind_of_order_is_decided_in_this_method": false}, "notes_on_the_results": {"notes": ["Every transition is moved up by 1.07 eV, which makes the least direct gap 1.93 eV, as in HSE06. The band gap in HSE06 is 1.82 eV, and without phonons nothing is absorbed between the two.", "The transition across r²SCAN+U's least direct gap, at the zone-boundary point k = (0.5, 0, 0), is forbidden or nearly so: its Kane energy 2|p|²/m is under 0.01 eV. The first transition at that point whose mean Kane energy is 1 eV or more lies 2.57 eV higher.", "The polarisations' onsets lie close together: their spread, from where one reaches 1 per μm to where all do, is 0.04 eV.", "Up to 9 eV, the mean ε₂, smoothed by 0.1 eV, has 5 peaks, of which the lowest in energy and the most prominent are 0.68 at 2.1 eV, 2.7 at 2.7 eV, 2.2 at 4.9 eV and 1.6 at 5.9 eV.", "Light of 589 nm lies above the direct gap, so the index there is the real part of a complex one, which we haven't tested and which can change fast with the wavelength. The mean index rises by 0.5149 from 656 to 486 nm, for an Abbe number of 1.6, which doesn't count, since the crystal absorbs at or near those wavelengths.", "Sunlight (AM1.5G) offers 19.0 mA/cm² above the band gap of 1.82 eV, of which a film 500 nm thick on a mirror, with no reflection at its front, absorbs 12.2 by direct transitions. With only the radiative loss of a perfect absorber with that gap, a film's efficiency would be 17.0%. That is as uncertain as the absorption near the edge.", "The shift exceeds the gap that it corrects, so the strength of the absorption near the edge is uncertain. Where that absorption is strong, the index is uncertain too, even at long wavelengths. In a magnet one shift for all transitions is crude, and those within an ion's own shell, which colour many such crystals, are missing.", "The remaining notes are on the crystal's structure and ground state.", "The magnetic order is undecided, since the lowest states are too close to rank with confidence.", "The gap depends on the order: in r²SCAN+U and on the same k-points, another state, with opposed spins and no net moment, has a gap that is 0.09 eV wider."]}, "run_times": {"this_property": ["HSE06 single point with band energies (10 atoms, 36 k-points, bands at 8 k-points, spin-polarised): 40 s on 16 vCPUs (Intel Xeon).", "r²SCAN+U single point with independent-particle optics (10 atoms, 192 k-points, 89 bands, k·p interpolation between the k-points, spin-polarised): 92 s on 16 vCPUs (Intel Xeon).", "r²SCAN+U single point with independent-particle optics (10 atoms, 192 k-points, 1 k-point for the optics, 20 empty bands, spin-polarised): 79 s on 16 vCPUs (Intel Xeon).", "Together these used 56 vCPU-minutes."]}}